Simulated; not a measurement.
{"formula": "Ni3PtSi2", "space_group": "P4mm", "property": "surface energy and work function", "of": {"face": "(0 0 1)", "terminations": ["Ni, with Si at 0.68 Å beneath it as cut", "Pt, with Si at 0.66 Å beneath it as cut"]}, "method": {"name": "r²SCAN on a slab", "program": "dft", "known_error": "In our r²SCAN tests, work functions were 0.2 eV too low on average and up to 0.7 (37 faces of 16 crystals), and five elements' mean surface energies within 21% of measurement; compounds' are untested."}, "notes": ["The slab has no spin, so any moment that Ni would take up at the face is left out.", "The surface stress is rough: in our test on one face of a metal, it went from 0.8 to 1.9 N/m with the mesh and the thickness.", "The cut breaks 33.0 Ni–Pt (2.95 Å), 8.2 Ni–Si (2.28 Å) and 8.2 Pt–Si (2.30 Å) bonds per nm², for the two new faces together.", "The slab's two sides differ, so its energy and stress are their means, and any pair of numbers is in the order of the terminations.", "The slab is bare and stoichiometric. A learned potential (PET-OMat) chose its cut and starting positions, from which r²SCAN relaxed it, with its middle held. A reconstruction may have been missed, and no other thickness was tried.", "The values leave out spin–orbit coupling."], "structure": {"cell": {"a": 3.483, "c": 5.94}, "sites": [["Ni", "1a", 0, 0, 0], ["Ni", "2c", 0.5, 0, 0.3572], ["Pt", "1b", 0.5, 0.5, 0.7273], ["Si", "1a", 0, 0, 0.6158], ["Si", "1b", 0.5, 0.5, 0.1147]], "relaxed_in": "r²SCAN", "starting_structure": "a calculated one from the Open Quantum Materials Database", "slab": {"atoms": 18, "thickness_A": 17.8, "surface_cell": {"a": 3.48, "b": 3.48, "gamma": 90.0}}}, "values": {"mean_surface_energy_J_per_m2": 1.82, "work_function_eV": [4.54, 4.79], "mean_tensile_surface_stress_averaged_over_directions_N_per_m": 2.8, "outer_atoms_move_out_from_slab_middle_A": [{"Ni": -0.26}, {"Pt": -0.15}]}, "ground_state": {"method": "r²SCAN", "program": "dft", "energy_above_hull_meV_per_atom": 30, "magnetic_order": "none"}, "run_times": {"this_property": ["The learned potential PET-OMat, first guess at the structure, which DFT may not use (6 atoms): 10 s on 4 vCPUs (AMD EPYC).", "The learned potential PET-OMat, screening and relaxations of candidate slabs, 3 runs (at most 112 atoms): from 25 s (1 face) to 3.6 min (12 faces) on 16 vCPUs, summing to 5.3 min.", "r²SCAN relaxation in a fixed cell, 3 runs (cell with vacuum): from 20 s (18 atoms, 121 k-points, 4 steps) to 48 s (30 atoms, 77 k-points, 4 steps) on 16 vCPUs, summing to 1.7 min.", "r²SCAN single point, 3 runs (cell with vacuum): from 37 s (18 atoms, 256 k-points) to 1.9 min (30 atoms, 160 k-points) on 16 vCPUs (Intel Xeon), summing to 3.5 min.", "r²SCAN single point, 3 runs (6 atoms): from 57 s (2,816 k-points) to 3.5 min (3,509 k-points) on 4 vCPUs (Intel Xeon), summing to 5.7 min.", "Together these used 3.2 vCPU-hours.", "These runs were for 3 cuts of its faces together."]}}